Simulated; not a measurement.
{"formula": "CuCdVO4", "space_group": "Cmcm", "property": "band gap under pressure", "method": {"name": "r²SCAN, from cells of slightly less and more volume with the shape and atoms relaxed, at 0 K", "program": "dft", "known_error": "In our tests of r²SCAN on nine mostly stiff crystals without moments, the gap's dE/d ln V was on average 1.0 eV from the measured one and its dE/dP 7 meV per GPa, though a soft crystal's error per GPa can be many times that."}, "notes": ["The remaining notes are on the crystal's structure and ground state.", "r²SCAN binds monovalent Cu in oxides too weakly against divalent Cu and the metal, by about 0.1 eV for each Cu atom in our test against measurement. So it makes Cu₂O unstable against CuO and Cu, though the real one is stable.", "r²SCAN puts Cu's and Ag's filled d levels too high, so such a compound's gap is typically 0.8 to 1.5 eV too narrow, and can close."], "caution": "Some of these results are doubtful; see the notes after them.", "values": {"gap_slope_with_pressure_meV_per_GPa": null, "gap_slope_with_log_volume_eV": null, "least_direct_gap_slope_with_log_volume_eV": 1.08, "hydrostatic_bulk_modulus_GPa": 109}, "structure": {"cell": {"a": 5.982, "b": 8.996, "c": 6.492}, "sites": [["Cu", "4c", 0, 0.3075, 0.25], ["Cd", "4a", 0, 0, 0], ["V", "4c", 0, 0.6344, 0.25], ["O", "8f", 0, 0.2585, 0.5323], ["O", "8g", 0.2333, 0.5174, 0.25]], "relaxed_in": "r²SCAN", "starting_structure": "a measured one from the Crystallography Open Database"}, "ground_state": {"method": "r²SCAN", "program": "dft", "energy_above_hull_meV_per_atom": 27, "band_gap_eV": 1.19, "magnetic_order": "none"}, "notes_on_the_results": {"notes": ["With 2% less and more volume (steps of 0.02 in ln V), and the shape and atoms relaxed, the pressure changes by +2.32 and −2.03 GPa, which is a bulk modulus of 109 GPa. Each 1% of volume changes a by 0.37%, b by 0.55% and c by 0.08%.", "The r²SCAN gap changes by −21 meV when squeezed and by +30 meV when stretched. Those make no single slope. The squeezed side alone gives a dE/d ln V of 1.04 eV and the stretched side 1.48, and neither counts as a result.", "The least direct gap changes by −19 meV when squeezed and by +24 meV when stretched, so its dE/d ln V is 1.08 eV and its dE/dP is −9.9 meV per GPa."]}, "run_times": {"this_property": ["r²SCAN relaxation in a fixed cell, 8 runs (14 atoms, 240 k-points): from 11 s (3 steps) to 21 s (6 steps) on 16 vCPUs (AMD EPYC), summing to 2.2 min.", "r²SCAN single point with band energies, 3 runs (14 atoms, 48 k-points, bands at 34 k-points): 13 to 14 s each on 4 vCPUs (AMD EPYC), summing to 41 s.", "Together these used 38 vCPU-minutes."]}}